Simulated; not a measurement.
{"formula": "CaPtZn11", "space_group": "C2/m", "property": "electric field gradients and quadrupole couplings", "method": {"name": "r²SCAN", "program": "our DFT code", "known_error": "In our tests on 74 crystals, 83 quadrupole couplings of various elements lay typically 10% from the measured ones, and within 25% four times in five, though small ones can be far off."}, "notes": ["The gradients are for atoms at rest. Vzz is the tensor's principal value of largest size. A coupling is the size of eQVzz/h, for the isotope's tabulated quadrupole moment Q (Stone, IAEA, INDC(NDS)-0833, 2021). A site's number counts its element's sites in the structure's order. The gradients are calculated with harder PAW data than usual, which can change the gradients at elements other than Pt by about a tenth.", "Spin–orbit coupling is left out, which can move the gradients at and beside Pt. In our tests it moved some heavy elements' by next to nothing, and Bi's in Bi₂Se₃ by over half.", "The gradient at Pt is what is left of large parts that cancel. In our repeats of gradients over 0.3 × 10²¹ V/m² that passed our other checks, our DFT code's and VASP's sizes differed by over a quarter at 3 of 36 sites of Pd and 12 of 55 of Pt.", "At Ca, Zn1, Zn2, Zn3 and Zn4, a coarser mesh of k-points may change the gradient by up to a quarter, or by 0.04 × 10²¹ V/m² where it is small."], "caution": "Some of these results are doubtful; see the notes after them.", "values": {"sites": {"Ca": {"Vzz_1e21_V_per_m2": -1.13, "asymmetry": 0.01, "isotope": "43Ca", "quadrupole_coupling_size_MHz": 1.11, "highest_NQR_line_MHz": 0.238}, "Zn1": {"Vzz_1e21_V_per_m2": -6.54, "asymmetry": 0.36, "isotope": "67Zn", "quadrupole_coupling_size_MHz": 19.3, "highest_NQR_line_MHz": 5.65}, "Zn2": {"Vzz_1e21_V_per_m2": -1.22, "asymmetry": 0.28, "isotope": "67Zn", "quadrupole_coupling_size_MHz": 3.61, "highest_NQR_line_MHz": 1.07}, "Zn3": {"Vzz_1e21_V_per_m2": -4.17, "asymmetry": 0.7, "isotope": "67Zn", "quadrupole_coupling_size_MHz": 12.3, "highest_NQR_line_MHz": 3.42}, "Zn4": {"Vzz_1e21_V_per_m2": 3.35, "asymmetry": 0.94, "isotope": "67Zn", "quadrupole_coupling_size_MHz": 9.88, "highest_NQR_line_MHz": 2.64}}}, "structure": {"cell": {"a": 5.131, "b": 12.642, "c": 6.673, "beta": 111.61}, "sites": [["Ca", "2a", 0, 0, 0], ["Pt", "2c", 0, 0, 0.5], ["Zn", "2d", 0, 0.5, 0.5], ["Zn", "4e", 0.25, 0.25, 0], ["Zn", "8j", 0.1077, 0.3882, 0.2182], ["Zn", "8j", 0.1654, 0.1762, 0.3557]], "relaxed_in": "r²SCAN", "starting_structure": "a calculated one from the Alexandria database"}, "ground_state": {"method": "r²SCAN", "program": "our DFT code", "energy_above_hull_meV_per_atom": 39, "magnetic_order": "none"}, "notes_on_the_results": {"notes": ["At Pt, a coarser mesh of k-points changes the gradient by 12%.", "By Löwdin's projections, Pt's d orbitals hold 9.34 electrons, and dxy + dx²−y² − (dxz + dyz)/2 − dz² is −0.02, with z along the axis of Vzz. These counts move charge from anions to cations, so they compare only between sites with like neighbours, and to about 0.03 electron. A positive imbalance makes Vzz more positive, but uneven p orbitals, which aren't counted, often outweigh it.", "Where the asymmetry is near 1, Vzz's sign and axis say little."]}, "run_times": {"this_property": ["Our DFT code, r²SCAN single point with electric field gradients, 2 runs (13 atoms, 800 eV cutoff): 60 s (450 k-points) and 2.0 min (1,029 k-points) on 16 vCPUs (AMD EPYC).", "Our DFT code, r²SCAN single point (13 atoms, 450 k-points): 26 s on 16 vCPUs (AMD EPYC).", "Together these used 55 vCPU-minutes."]}}